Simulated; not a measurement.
{"formula": "Cs2TeBr6", "space_group": "Fm-3m", "property": "effective masses", "method": {"name": "r²SCAN+rVV10 without spin–orbit coupling or phonons, as the bare bands' conductivity masses, averaged over each edge's carriers at 300 K", "program": "The DFT code and BoltzTraP2 26.3.1", "known_error": "In our tests against HSE06 with spin–orbit coupling, r²SCAN's mean masses were 8% off for the electrons of 12 semiconductors and 13% off for the holes of nine, which were mostly too light."}, "notes": ["The distance to the next band is the least at one k-point, among the states within 0.1 eV of the edge.", "Spin–orbit coupling on its heavy atoms can change the masses markedly.", "The remaining notes are on the crystal's structure and ground state.", "The gap of a halide in r²SCAN+rVV10 is typically 25 to 35% too narrow, by our tests."], "values": {"electron_mass_mₑ": 0.43, "electron_density_of_states_mass_mₑ": 1.1, "effective_density_of_conduction_states_at_300_K_per_cm3": 2.8e+19, "conduction_bottom_at": "L", "distance_to_the_next_conduction_band_eV": 1.06, "hole_mass_mₑ": 1.8, "hole_density_of_states_mass_mₑ": 7.0, "effective_density_of_valence_states_at_300_K_per_cm3": 4.6e+20, "valence_top_at": "W", "distance_to_the_next_valence_band_eV": 0.47}, "structure": {"cell": {"a": 10.866}, "sites": [["Cs", "8c", 0.25, 0.25, 0.25], ["Te", "4a", 0, 0, 0], ["Br", "24e", 0.2499, 0, 0]], "relaxed_in": "r²SCAN+rVV10", "starting_structure": "a measured one from the Crystallography Open Database"}, "ground_state": {"method": "r²SCAN+rVV10", "program": "dft", "energy_above_hull_meV_per_atom": 0, "magnetic_order": "none"}, "run_times": {"this_property": ["r²SCAN+rVV10 single point with band energies, 2 runs (9 atoms, 3×3×3 k-mesh, bands at 16 k-points): 7 to 8 s each on 4 vCPUs (AMD EPYC).", "r²SCAN+rVV10 single point with band energies, 4 runs (9 atoms, 3×3×3 k-mesh): from 7 s (bands at 91 k-points) to 13 s (bands at 320 k-points) on 16 vCPUs (AMD EPYC), summing to 39 s.", "BoltzTraP2, band interpolation and Boltzmann transport (9 atoms, 2 bands, 283 irreducible k-points): 9 s on 4 vCPUs (AMD EPYC).", "Together these used 12 vCPU-minutes."]}}